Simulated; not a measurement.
{"conductor": "Mo (bcc)", "grain_boundary": "asymmetric 24.7° tilt boundary about [110], (-6 6 5)/(-7 7 1)", "series": ["Asymmetric tilt boundaries about [110] in Mo (bcc)", "The asymmetric 24.7° tilt boundary about [110], (-6 6 5)/(-7 7 1) in cubic conductors"], "method_of_the_energies": "Plane-wave PAW DFT in our DFT code, at 0 K, without vibrations or spin–orbit coupling. The periodic cell has 315 atoms, and two boundaries about 25 Å apart, which an inversion makes alike. r²SCAN relaxed its atoms (to 0.015 eV/Å, on a coarser mesh, and without the program's test for saddles) and its third vector. The energies are single points on a mesh of 22 k-points in the whole zone, in a single layer along the normal, with a Gaussian smearing of 0.15 eV extrapolated to none, and with the search for lower electronic states on. Those in PBEsol and RPBE are on r²SCAN's structures, scaled evenly to each method's own bulk volume. The plane waves fade out smoothly around 450 eV in r²SCAN, 450 eV in PBEsol and 450 eV in RPBE. The boundary's energy is the excess over the perfect crystal, strained as each grain is, on the same k-points in the plane, so that much of their error cancels.", "method_of_the_resistance": "Landauer transmission at zero bias between two semi-infinite perfect crystals, from plane-wave PAW DFT in our DFT code, in r²SCAN, PBEsol and LAK (the meta-GGA of Lebeda, Aschebrock and Kümmel), all on one structure. The junction's potential comes from a slab of 347 atoms, with about 15 Å or more of each crystal, k-points that span 38 Å or more, a Gaussian smearing of 0.1 eV and no search for lower electronic states. Each crystal's potential comes from a bulk run of its own. The plane waves fade out smoothly around 450 eV in r²SCAN, 300 eV in PBEsol and 570 eV in LAK. The conductance per area, G, is averaged over the electrons' energies at 300 K, with the atoms at rest, and is summed over 68 inequivalent k-points in r²SCAN, on a fixed mesh of 22×6. With G₁ and G₂ the perfect crystals' ballistic conductances, the specific resistance is 1/G − (1/G₁ + 1/G₂)/2, a formula that takes the arriving electrons' directions to be randomised. 1 fΩ m² is 10⁻¹⁵ Ω m². The junction is one boundary of the periodic cell, cut midway to the next on each side, and not relaxed again. The program's second, refined self-consistent run was left out.", "structure_found_by": "Learned potentials only proposed the structures. 2 independent searches, and one more from their best, made 3,123 trials on the learned NEP89 and PET-MAD-XS, many with annealing, that varied the grains' slide and the boundary's number of atoms. The learned PET-MAD ranked the best. r²SCAN relaxed 5 candidates, and this is the lowest that ended soundly, as the relaxation's mesh ranked them. No larger repeat was tried, and the search kept the boundary to a layer about 10 Å thick.", "tests": "These tests began from our usual meshes, which have a single layer of k-points along the normal. We tested one randomly drawn high-angle boundary in each of nine conductors, in r²SCAN. Grains about 1.7 times as thick changed the energy by at most 3%. Outside MoSi2, they changed the resistance by 4% in Cu and by under 2% in the rest. In six, 18 Å of each crystal in place of 11, and a finer sum over k-points, each changed the resistance by under 1%. MoSi2's changed by 7% with a longer slab and by 2% with a finer sum. Searches twice as long, from other seeds, changed the energy by at most 1.9% for eight boundaries in elemental metals and eight in compounds, but two of their resistances by 5 and 9%. For one boundary each in CoAl, RhAl, IrAl, NiSi and NiSi2, 22 Å of each crystal in place of 15 changed the resistance by at most 0.4%, though a crystal's potential had strayed by up to 0.5 eV. On 15 ordered grain boundaries in 11 conductors, 25 Å of each crystal in the slab changed the resistance by at most 0.5%. As a second code, SIESTA with TBtrans repeated 21 of our smaller general boundaries and faults in PBEsol, on the same structures and by the same formula. Of those, 9 had guests, and all were drawn at random. Our DFT code's whole resistance differed from SIESTA's by a median 0.9%, and by at most 19%.", "lab_check": "This method missed its lab check. As a share of what measured polycrystals show for each boundary crossed, which is itself uncertain by up to twofold, the median resistance of three to five clean general boundaries was about 110% in Al, 30% in Cu and 30% in Ni. Against less certain measurements it was about 110% in Ag, 50% in Au and 90% in Mo. In Zn the search gave too few boundaries to compare. Earlier studies by this method missed too, as real boundaries in bulk metals resisted more than the calculated ones. These energies haven't been compared with measurements.", "geometry": {"chosen": "As one of a series of tilts about [110], with unlike planes on the two sides.", "lower grain": {"plane": "(-6 6 5)", "along_x": "[-1 -1 0]"}, "upper grain": {"plane": "(-7 7 1)", "along_x": "[-1 -1 0]"}, "disorientation_deg": 24.7, "that_smallest_equivalent_rotation's_axis_from_the_boundary's_normal_deg": 90, "within_Brandon's_limit_of": "Σ19, at 1.8° from it", "largest_strain_of_either_grain_in_the_plane_percent": 0.51, "r²SCAN_lattice_constants_A": [3.151, 3.151, 3.151]}, "energy_J_m2": {"r²SCAN": 2.07, "PBEsol": 2.03, "RPBE": 1.86}, "resistance": {"r²SCAN": {"specific_resistance_fOhm_m2": 0.885, "conductance_per_fOhm_m2": 0.5793, "perfect_crystal's_ballistic_conductance_per_fOhm_m2": {"lower grain": 1.2, "upper grain": 1.17}, "percent_of_channels_reflected": {"lower grain": 51.9, "upper grain": 50.7}, "percent_that_must_reflect_for_want_of_a_channel_at_the_same_wavevector_of_this_cell": {"lower grain": 6.0, "upper grain": 4.0}, "change_in_the_resistance_on_every_other_k_point_percent": 0.5}, "PBEsol": {"specific_resistance_fOhm_m2": 0.839, "conductance_per_fOhm_m2": 0.6059, "perfect_crystal's_ballistic_conductance_per_fOhm_m2": {"lower grain": 1.25, "upper grain": 1.22}, "percent_of_channels_reflected": {"lower grain": 51.5, "upper grain": 50.2}, "percent_that_must_reflect_for_want_of_a_channel_at_the_same_wavevector_of_this_cell": {"lower grain": 7.0, "upper grain": 4.0}, "change_in_the_resistance_on_every_other_k_point_percent": 0.8}, "LAK": {"specific_resistance_fOhm_m2": 0.939, "conductance_per_fOhm_m2": 0.5501, "perfect_crystal's_ballistic_conductance_per_fOhm_m2": {"lower grain": 1.15, "upper grain": 1.12}, "percent_of_channels_reflected": {"lower grain": 52.3, "upper grain": 51.0}, "percent_that_must_reflect_for_want_of_a_channel_at_the_same_wavevector_of_this_cell": {"lower grain": 6.0, "upper grain": 4.0}, "change_in_the_resistance_on_every_other_k_point_percent": 0.6}}, "its_range_across_methods_as_percent_of_their_mean": 11.3, "resistivity_that_one_such_boundary_across_a_line_every_10_nm_would_add_uOhm_cm": {"r²SCAN": 8.85, "PBEsol": 8.39, "LAK": 9.39}, "resistance_over_that_of_a_wall_that_scatters_every_electron_at_random": {"r²SCAN": 1.1, "PBEsol": 1.0, "LAK": 1.1}, "copper_by_the_same_methods": {"of": "the same boundary", "specific_resistance_fOhm_m2": {"r²SCAN": 0.223, "PBEsol": 0.222, "LAK": 0.23}, "this_one's_over_that": {"r²SCAN": 4.0, "PBEsol": 3.8, "LAK": 4.1}}, "another_form_of_this_boundary": {"about": "In r²SCAN, the next form, as the relaxation's mesh ranked them.", "energy_J_m2": 2.09, "specific_resistance_fOhm_m2": 0.885}, "the_boundary": {"about": "In r²SCAN, against the perfect crystal with as many atoms. An atom is disturbed if its dozen or so nearest neighbours lie, as a root mean square, over 0.27 Å from their places on either side.", "repeat's_area_A2": 98.3, "excess_volume_A3_per_A2": 0.25, "disturbed_atoms_per_nm2": 29.5, "thickness_of_their_layer_A": 6.6, "change_in_pairs_within_3.8_A_per_nm2": {"Mo–Mo": -12.2}, "shortest_distances_A": {"Mo–Mo": {"here": 2.39, "in_the_bulk": 2.73}}, "roomiest_hole's_distance_to_its_atoms_A": {"here": 2.15, "in_the_bulk": 1.76}}, "structure": {"repeat_in_the_plane_A": [[4.4559, 0.0, 0.0], [2.2279, 22.0551, 0.0]], "lower_crystal": {"fills_the_heights_below_A": -0.08, "vectors_A": [[4.4559, 0.0, 0.0], [-2.228, 22.0551, 0.0], [-2.228, 9.0947, 0.1596]], "atoms_A": [["Mo", 0.0, 0.0, 0.0]]}, "atoms_between_A": [["Mo", 0.0, 0.0, 0.0], ["Mo", 2.228, 9.098, 0.154], ["Mo", 4.456, 18.183, 0.328], ["Mo", 4.456, 5.24, 0.467], ["Mo", 2.228, 14.312, 0.649], ["Mo", 2.228, 1.365, 0.792], ["Mo", 4.456, 10.456, 0.959], ["Mo", 2.228, 19.547, 1.125], ["Mo", 2.227, 6.6, 1.263], ["Mo", 4.456, 15.675, 1.45], ["Mo", 4.455, 2.734, 1.58], ["Mo", 2.228, 11.811, 1.76], ["Mo", 4.456, 20.912, 1.916], ["Mo", 4.455, 7.961, 2.07], ["Mo", 2.228, 17.038, 2.241], ["Mo", 2.227, 4.099, 2.372], ["Mo", 4.456, 13.171, 2.567], ["Mo", 4.456, 0.221, 2.707], ["Mo", 2.228, 9.313, 2.88], ["Mo", 4.456, 18.407, 3.038], ["Mo", 4.455, 5.465, 3.175], ["Mo", 2.228, 14.527, 3.362], ["Mo", 2.227, 1.592, 3.487], ["Mo", 4.456, 10.671, 3.686], ["Mo", 2.228, 19.77, 3.83], ["Mo", 2.228, 6.824, 3.985], ["Mo", 4.456, 15.895, 4.154], ["Mo", 4.455, 2.957, 4.28], ["Mo", 2.228, 12.021, 4.485], ["Mo", 4.456, 21.141, 4.636], ["Mo", 4.456, 8.177, 4.8], ["Mo", 2.228, 17.267, 4.935], ["Mo", 2.227, 4.332, 5.087], ["Mo", 4.456, 13.381, 5.29], ["Mo", 4.455, 0.452, 5.404], ["Mo", 2.228, 9.523, 5.609], ["Mo", 4.456, 18.652, 5.751], ["Mo", 4.455, 5.691, 5.89], ["Mo", 2.228, 14.725, 6.08], ["Mo", 2.227, 1.833, 6.182], ["Mo", 4.456, 10.886, 6.408], ["Mo", 2.228, 20.012, 6.57], ["Mo", 2.227, 7.045, 6.728], ["Mo", 4.456, 16.104, 6.831], ["Mo", 4.455, 3.212, 6.96], ["Mo", 2.228, 12.233, 7.214], ["Mo", 4.454, 21.364, 7.36], ["Mo", 2.228, 17.48, 7.538], ["Mo", 4.456, 8.365, 7.557], ["Mo", 2.227, 4.581, 7.799], ["Mo", 4.454, 0.693, 8.042], ["Mo", 4.456, 13.597, 8.045], ["Mo", 2.228, 9.724, 8.329], ["Mo", 4.455, 18.955, 8.505], ["Mo", 4.455, 5.912, 8.646], ["Mo", 2.227, 14.9, 8.808], ["Mo", 2.225, 2.127, 8.857], ["Mo", 4.456, 11.096, 9.044], ["Mo", 2.226, 20.282, 9.429], ["Mo", 4.455, 16.308, 9.455], ["Mo", 2.228, 7.201, 9.547], ["Mo", 4.455, 3.51, 9.634], ["Mo", 2.226, 17.697, 9.993], ["Mo", 2.228, 12.561, 10.02], ["Mo", 4.454, 21.774, 10.041], ["Mo", 4.455, 8.474, 10.342], ["Mo", 2.226, 4.743, 10.498], ["Mo", 4.452, 1.192, 10.541], ["Mo", 2.228, 9.894, 10.961], ["Mo", 4.455, 13.943, 10.962], ["Mo", 4.454, 11.291, 11.502], ["Mo", 2.228, 15.458, 11.534], ["Mo", 4.456, 6.089, 11.613], ["Mo", 4.455, 17.042, 11.923], ["Mo", 4.456, 20.092, 12.06], ["Mo", 2.228, 18.613, 12.207], ["Mo", 2.228, 21.592, 12.324], ["Mo", 2.224, 1.339, 12.362], ["Mo", 4.455, 3.064, 12.486], ["Mo", 2.227, 7.471, 12.5], ["Mo", 2.227, 4.517, 12.921], ["Mo", 4.456, 9.017, 13.05], ["Mo", 2.227, 10.607, 13.435], ["Mo", 2.227, 13.676, 13.519], ["Mo", 4.455, 12.194, 13.72], ["Mo", 4.455, 15.206, 13.781], ["Mo", 2.227, 16.755, 14.071], ["Mo", 4.456, 18.363, 14.243], ["Mo", 2.227, 19.965, 14.378], ["Mo", 4.456, 21.525, 14.452], ["Mo", 4.455, 1.059, 14.567], ["Mo", 2.229, 2.589, 14.724], ["Mo", 4.457, 4.18, 14.912], ["Mo", 4.456, 7.251, 15.05], ["Mo", 2.229, 5.742, 15.062], ["Mo", 2.228, 8.767, 15.29], ["Mo", 4.455, 10.31, 15.588], ["Mo", 2.227, 11.902, 15.768], ["Mo", 4.455, 13.482, 15.914], ["Mo", 2.228, 15.011, 16.038], ["Mo", 4.456, 16.579, 16.23], ["Mo", 2.228, 18.15, 16.414], ["Mo", 4.455, 19.726, 16.548], ["Mo", 2.228, 21.303, 16.682], ["Mo", 2.228, 0.811, 16.802], ["Mo", 4.457, 2.367, 16.958], ["Mo", 2.228, 3.912, 17.129], ["Mo", 4.457, 5.476, 17.242], ["Mo", 2.228, 7.026, 17.393], ["Mo", 4.456, 8.56, 17.56], ["Mo", 2.227, 10.119, 17.765], ["Mo", 4.455, 11.68, 17.959], ["Mo", 2.227, 13.247, 18.116], ["Mo", 4.455, 14.812, 18.276], ["Mo", 2.227, 16.37, 18.439], ["Mo", 4.456, 17.941, 18.603], ["Mo", 2.228, 19.507, 18.753], ["Mo", 4.456, 21.073, 18.892], ["Mo", 4.456, 0.577, 19.037], ["Mo", 2.228, 2.135, 19.182], ["Mo", 4.456, 3.698, 19.334], ["Mo", 2.228, 5.254, 19.486], ["Mo", 4.456, 6.809, 19.647], ["Mo", 2.228, 8.358, 19.809], ["Mo", 4.455, 9.913, 19.991], ["Mo", 2.227, 11.476, 20.164], ["Mo", 4.455, 13.034, 20.334], ["Mo", 2.227, 14.597, 20.492], ["Mo", 4.455, 16.158, 20.648], ["Mo", 2.227, 17.724, 20.808], ["Mo", 4.455, 19.288, 20.964], ["Mo", 2.227, 20.854, 21.109], ["Mo", 2.227, 0.361, 21.262], ["Mo", 4.455, 1.921, 21.412], ["Mo", 2.227, 3.479, 21.565], ["Mo", 4.455, 5.037, 21.715], ["Mo", 2.227, 6.592, 21.884], ["Mo", 4.455, 8.145, 22.045], ["Mo", 2.227, 9.7, 22.218], ["Mo", 4.455, 11.258, 22.381], ["Mo", 2.227, 12.82, 22.547], ["Mo", 4.455, 14.381, 22.706], ["Mo", 2.227, 15.945, 22.864], ["Mo", 4.455, 17.509, 23.021], ["Mo", 2.227, 19.073, 23.175], ["Mo", 4.455, 20.637, 23.325], ["Mo", 4.455, 0.141, 23.481], ["Mo", 2.227, 1.703, 23.634], ["Mo", 4.455, 3.261, 23.791], ["Mo", 2.227, 4.818, 23.948], ["Mo", 4.455, 6.374, 24.113], ["Mo", 2.227, 7.93, 24.274], ["Mo", 4.455, 9.486, 24.445], ["Mo", 2.227, 11.046, 24.604], ["Mo", 4.455, 12.604, 24.767], ["Mo", 2.226, 14.165, 24.924], ["Mo", 4.454, 15.728, 25.08], ["Mo", 2.227, 17.291, 25.234]], "upper_crystal": {"fills_the_heights_above_A": 25.311, "vectors_A": [[-4.4559, 0.0, 0.0], [-2.2279, -22.0551, 0.0], [2.2279, 1.5596, 0.1586]], "atoms_A": [["Mo", 2.227, -3.203, 25.39]]}}, "run_times": ["r²SCAN relaxation of the bulk, in our DFT code (1 atoms): 6 s on 16 vCPUs (AMD EPYC).", "r²SCAN relaxation of the two strained crystals, in our DFT code (1 atoms): 16 s on one H100.", "search for the boundary's low forms, on the learned potentials NEP89, PET-MAD-XS and PET-MAD, 3 runs: 3,054 to 3,137 s each on 32 vCPUs (Intel Xeon).", "r²SCAN relaxation of a form of the boundary, in our DFT code, 5 runs (306 to 317 atoms): 461 to 1,407 s each on 32 vCPUs (AMD EPYC, Intel Xeon).", "r²SCAN single points of the grains' perfect crystals, in our DFT code, 2 runs (1 atoms): 15 to 44 s each on 16 vCPUs (Intel Xeon, Intel Xeon 6975P-C).", "r²SCAN single point of the bicrystal, in our DFT code, 2 runs (306 to 315 atoms): 115 to 122 s each on one H100.", "PBEsol relaxation of the bulk, in our DFT code (1 atoms): 7 s on 16 vCPUs (AMD EPYC).", "PBEsol single point of the bicrystal, in our DFT code (315 atoms): 64 s on one H100.", "PBEsol single points of the grains' perfect crystals, in our DFT code (1 atoms): 66 s on 16 vCPUs (Intel Xeon).", "RPBE relaxation of the bulk, in our DFT code (1 atoms): 9 s on 16 vCPUs (AMD EPYC).", "RPBE single point of the bicrystal, in our DFT code (315 atoms): 67 s on one H100.", "RPBE single points of the grains' perfect crystals, in our DFT code (1 atoms): 37 s on 16 vCPUs (Intel Xeon 6975P-C).", "r²SCAN transmission in our DFT code, 2 runs (343 to 347 atoms): 412 to 433 s each on one H100.", "PBEsol transmission in our DFT code (347 atoms): 382 s on one H100.", "LAK transmission in our DFT code (347 atoms): 538 s on one H100."]}